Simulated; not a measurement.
{"formula": "Ni6SnGe", "space_group": "P4/mmm", "property": "Mössbauer parameters", "of": {"nucleus": "119Sn"}, "method": {"name": "r²SCAN", "program": "dft", "known_error": "In our tests its isomer shifts missed 27 measured ones by 0.12 mm/s on average, and its splittings were typically a quarter off, and too large for tin(II)."}, "notes": ["The parameters are for atoms at rest. Velocities are for the γ ray of 23.87 keV. The splitting has the sign of eQVzz, for the excited level's tabulated quadrupole moment Q of −132 mb (Stone, IAEA, INDC(NDS)-0833, 2021).", "The hyperfine field rests on the calculated magnetic order, leaves out its orbital and dipolar parts, and isn't given as a value. At Sb in Pd₂MnSb it was 15% too large (Phys. Rev. C 13, OSTI 7362589).", "The isomer shift is against CaSnO₃ or SnO₂, from the density at the nucleus by a straight line that is fitted to the measured shifts of 27 sites. How well it ranks similar crystals hasn't been tested.", "Spin–orbit coupling is left out, which can move the gradients at and beside Sn. In our tests it moved some heavy elements' by next to nothing, and Bi's in Bi₂Se₃ by over half.", "The gradients are those of the magnetic state, whose order, uneven filling of the orbitals or slight distortion can give a site a gradient or an asymmetry that the structure's symmetry forbids."], "caution": "The crystal's structure or ground state is in some doubt; see the notes after the results.", "structure": {"cell": {"a": 3.621, "c": 7.19}, "sites": [["Ni", "1a", 0, 0, 0], ["Ni", "1b", 0, 0, 0.5], ["Ni", "4i", 0, 0.5, 0.2636], ["Sn", "1c", 0.5, 0.5, 0], ["Ge", "1d", 0.5, 0.5, 0.5]], "relaxed_in": "r²SCAN", "starting_structure": "a calculated one from the Alexandria database"}, "values": {"sites": {"Sn": {"isomer_shift_mm_per_s": 1.43, "quadrupole_splitting_mm_per_s": -0.16, "Vzz_1e21_V_per_m2": 1.91, "asymmetry": 0, "Vzz_axis": "along c", "contact_hyperfine_field_T": null}}}, "ground_state": {"method": "r²SCAN", "program": "dft", "energy_above_hull_meV_per_atom": 9, "magnetic_order": "ferromagnetic", "kind_of_order_is_decided_in_this_method": false}, "notes_on_the_results": {"notes": ["At Sn the calculation gives a contact hyperfine field of −1.2 T, counted as positive along the crystal's net spin moment.", "By Löwdin's projections, Sn's valence shell holds 1.47 s and 3.01 p electrons, of which the p orbital along the axis of Vzz holds 1.00 electrons, and the two across it 1.01 each on average. These counts move charge from anions to cations, so they compare only between sites with like neighbours, and to about 0.03 electron. In our tests an imbalance of under 0.2 electron followed the gradient poorly. In a few test crystals an s electron was worth about +3.6 mm/s of shift, and a p electron −0.4.", "The remaining notes are on the crystal's structure and ground state.", "The magnetic order is undecided, since the lowest states are too close to rank with confidence. DFT often gives a metal weak moments that the real one lacks, so this one's may not be real."]}, "run_times": {"this_property": ["r²SCAN single point with electric field gradients, 2 runs (8 atoms, spin-polarised): 49 s (1,960 k-points) and 94 s (4,096 k-points) on 16 vCPUs (AMD EPYC).", "r²SCAN single point (8 atoms, 968 k-points, spin-polarised): 2.0 min on 4 vCPUs (AMD EPYC).", "Together these used 46 vCPU-minutes."]}}